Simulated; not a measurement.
{"formula": "ScVRu2", "space_group": "Fm-3m", "property": "Mössbauer parameters", "of": {"nucleus": "99Ru"}, "method": {"name": "r²SCAN", "program": "dft", "known_error": "In our tests its isomer shifts missed 11 measured ones by 0.06 mm/s on average, of a range of 1.9."}, "notes": ["The parameters are for atoms at rest. Velocities are for the γ ray of 89.4 keV.", "The isomer shift is against Ru metal, from the density at the nucleus by a straight line that is fitted to the measured shifts of 11 sites. Four of those are complex ions, which we calculated in salts of our own choice."], "structure": {"cell": {"a": 6.158}, "sites": [["Sc", "4a", 0, 0, 0], ["V", "4b", 0.5, 0.5, 0.5], ["Ru", "8c", 0.25, 0.25, 0.25]], "relaxed_in": "r²SCAN", "starting_structure": "a calculated one from the Materials Project"}, "values": {"sites": {"Ru": {"isomer_shift_mm_per_s": -0.02, "quadrupole_coupling_mm_per_s": 0}}}, "ground_state": {"method": "r²SCAN", "program": "dft", "energy_above_hull_meV_per_atom": 21, "magnetic_order": "none"}, "notes_on_the_results": {"notes": ["By Löwdin's projections, Ru's d orbitals hold 7.44 electrons. These counts move charge from anions to cations, so they compare only between sites with like neighbours, and to about 0.03 electron.", "The remaining notes are on the crystal's structure and ground state.", "The crystal lies 21 meV per atom above another structure of this formula, one from OQMD in space group P4/mmm."]}, "run_times": {"this_property": ["r²SCAN single point with electric field gradients, 2 runs (4 atoms): 10 s (19×19×19 k-mesh) and 20 s (26×26×26 k-mesh) on 4 vCPUs (AMD EPYC).", "r²SCAN single point (4 atoms, 15×15×15 k-mesh): 8 s on 4 vCPUs (AMD EPYC).", "Together these used 2.5 vCPU-minutes."]}}